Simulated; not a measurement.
{"formula": "BaAg4Al", "space_group": "P-6m2", "property": "plasma frequency and Fermi velocity", "method": {"name": "r²SCAN", "program": "The DFT code and BoltzTraP2 26.3.1", "known_error": "In our tests on 28 metals, its plasma frequencies missed the measured ones by 13% in the median and were mostly too high, most of all in the magnets Fe and FeSn, at 1.7 and 2.6 times the measured."}, "notes": ["BoltzTraP2 interpolated the bands from 832 irreducible k-points. The sums over the Fermi surface are at 300 K, without spin–orbit coupling. The plasma frequency is Drude's, unscreened. All electrons are taken to have one mean free path λ, which isn't calculated. Correlations that make electrons heavier are left out."], "structure": {"cell": {"a": 5.971, "c": 4.367}, "sites": [["Ba", "1a", 0, 0, 0], ["Ag", "1c", "1/3", "2/3", 0], ["Ag", "3k", 0.5034, 0.4966, 0.5], ["Al", "1e", "2/3", "1/3", 0]], "relaxed_in": "r²SCAN", "starting_structure": "a calculated one, made by putting other elements into a structure from the Materials Project or the Crystallography Open Database and relaxing it with the learned potential PET-OMat"}, "values": {"plasma_frequency_eV": 5.25, "rms_fermi_velocity_1e5_m_per_s": 6.89, "resistivity_times_mean_free_path_1e-16_ohm_m2": 14.6, "lowest_plasma_frequency_eV": 4.06, "highest_plasma_frequency_eV": 7.04, "resistivity_times_mean_free_path_along_best_axis_1e-16_ohm_m2": 8.45, "resistivity_times_mean_free_path_along_worst_axis_1e-16_ohm_m2": 22.9}, "ground_state": {"method": "r²SCAN", "program": "dft", "energy_above_hull_meV_per_atom": 64, "magnetic_order": "none"}, "notes_on_the_results": {"notes": ["The plasma frequency is 4.06 eV in the ab plane and 7.04 along c, with a root mean square of 5.25. On their own k-mesh, these sums have 0.50 states per eV and atom at the Fermi level.", "The resistivity times λ is 22.9 × 10⁻¹⁶ Ω m² in the ab plane and 8.45 along c, with a harmonic mean of 14.6."]}, "run_times": {"this_property": ["r²SCAN single point with band energies, 2 runs (6 atoms, 441 k-points): 21 s (bands at 60 k-points) and 31 s (bands at 128 k-points) on 4 vCPUs (AMD EPYC).", "r²SCAN single point with band energies, 5 runs (6 atoms, 441 k-points): from 13 s (bands at 330 k-points) to 18 s (bands at 320 k-points) on 16 vCPUs (AMD EPYC), summing to 83 s.", "BoltzTraP2, band interpolation and Boltzmann transport, 4 runs (6 atoms, 4 bands): from 9 s (330 irreducible k-points) to 12 s (832 irreducible k-points) on 4 vCPUs (AMD EPYC), summing to 44 s.", "Together these used 29 vCPU-minutes."]}}